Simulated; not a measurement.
{"formula": "CsTlAgTe2", "space_group": "C2/m", "property": "relaxed structure and formation energy", "method": {"name": "r²SCAN+rVV10", "program": "our DFT code"}, "notes": ["A learned potential took the relaxation's first steps, and DFT finished it. No distortion of lower symmetry was looked for, except any that an order of spins or orbitals brings, so the crystal may be unstable against one.", "The values with spin–orbit coupling rest on a further run, with no atom moved. All the others leave it out. In our tests on six compounds, our DFT code and VASP differed by 0.01 eV per atom on average in the coupling's effect on the formation energy.", "The hull is built from a list of measured and predicted phases of these elements, in the same method. Most of those were relaxed by a learned potential and then loosely by DFT, which in a few left the potential's cell as it was.", "In our tests the cohesive energies of 22 transition metals missed by 0.4 eV per atom on average, and a compound carries its elements' errors in proportion.", "Without spin–orbit coupling, which lowers free atoms of Tl, Pb, Bi and Po, the cohesive energy is too high.", "The states at the Fermi level are averaged over about 0.1 eV.", "A label such as Te1 counts that element's sites, in the structure's order.", "The formation energy is relative to bcc Cs, hcp Tl, fcc Ag and trigonal Te.", "Our list of phases has no other structure of this formula, so none was compared."], "values": {"formation_energy_eV_per_atom": -0.497, "energy_above_hull_meV_per_atom": 99, "cohesive_energy_eV_per_atom": 2.76, "band_gap_eV": 0.0, "states_at_fermi_level_per_eV_per_atom": 0.15, "unenhanced_sommerfeld_coefficient_mJ_per_K2_per_mol_of_atoms": 0.36, "density_g_per_cm3": 5.88, "volume_Å3_per_atom": 39.54, "magnetic_order": "none", "formation_energy_with_spin_orbit_eV_per_atom": -0.486, "band_gap_with_spin_orbit_eV": 0.0, "states_at_fermi_level_with_spin_orbit_per_eV_per_atom": 0.15, "dimensions_of_bonding": 3, "is_polar": false, "nearest_neighbours_Å": {"Ag–Te": 2.81, "Tl–Te": 2.98, "Cs–Te": 3.82}, "neighbours": {"Cs": "7 Te at 3.82 to 4.16 Å, 1 Ag at 3.90 Å and 1 Tl at 3.93 Å", "Tl": "4 Te (3 at 2.98 and 1 at 3.21 Å) and 2 Ag at 3.53 Å [TlTe₄, with angles of 93, 100, 112 and 129°]", "Ag": "4 Te (1 at 2.81, 2 at 2.93 and 1 at 2.96 Å) and 2 Tl at 3.53 Å [AgTe₄, with angles of 86, 112, 116 and 134°]", "Te1": "1 Ag at 2.81 Å, 2 Tl at 2.98 Å and 4 Cs (1 at 3.82, 1 at 4.05 and 2 at 4.16 Å)", "Te2": "3 Ag (2 at 2.93 and 1 at 2.96 Å), 2 Tl at 2.98 and 3.21 Å and 2 Cs at 3.87 Å"}, "lowest_mixture_of_other_formulas": [{"formula": "CsAg3Te2", "space_group": "C2/m", "share_of_atoms": 0.4, "formation_energy_eV_per_atom": -0.478, "structure_is_from": "the Materials Project"}, {"formula": "Tl5Te3", "space_group": "I4/mcm", "share_of_atoms": 0.32, "formation_energy_eV_per_atom": -0.338, "structure_is_from": "the Materials Project"}, {"formula": "Cs2Te2", "space_group": "Pbam", "share_of_atoms": 0.213, "formation_energy_eV_per_atom": -1.103, "structure_is_from": "the Materials Project"}, {"formula": "Cs2Te3", "space_group": "Cmc2_1", "share_of_atoms": 0.067, "formation_energy_eV_per_atom": -0.924, "structure_is_from": "the Materials Project"}], "energy_above_that_mixture_meV_per_atom": 99}, "structure": {"cell": {"a": 14.432, "b": 5.392, "c": 10.362, "beta": 101.27}, "sites": [["Cs", "4i", 0.1722, 0, 0.1924], ["Tl", "4i", 0.4492, 0, 0.2932], ["Ag", "4i", 0.1516, 0, 0.5624], ["Te", "4i", 0.1098, 0, 0.8164], ["Te", "4i", 0.3548, 0, 0.549]], "relaxed_in": "r²SCAN+rVV10", "before_relaxation": {"source": "a calculated one from the Alexandria database", "space_group": "C2/m", "cell": {"a": 14.977, "b": 5.425, "c": 10.573, "beta": 101.26}, "sites": [["Cs", "4i", 0.1727, 0, 0.1913], ["Tl", "4i", 0.4536, 0, 0.2993], ["Ag", "4i", 0.1588, 0, 0.5708], ["Te", "4i", 0.1086, 0, 0.8152], ["Te", "4i", 0.3519, 0, 0.546]]}}, "notes_on_the_results": {"notes": ["Through its 4 Te, Tl shares edges with 1 Tl and 2 Ag, and corners with 2 Tl (Tl–Te–Tl 129°) and 4 Ag. Through its 4 Te, Ag shares edges with 2 Tl and 2 Ag, and corners with 4 Tl and 2 Ag (Ag–Te–Ag 134°). That count leaves out Cs.", "No lower state came from starting with parallel spins.", "Its electrons could fill whole bands, but these overlap the next by at least 1.52 eV."], "on_the_method": {"known_error": "On compounds with a large volume per atom in our tests, it missed measured formation enthalpies by 0.06 eV per atom and volumes by 1.7% on average. Its competing phases and elements may have used any of our builds. Put on one zero, their energies agreed within 0.13 meV per atom in nine of ten, but about one magnetic run in fifty ended in another state."}}, "run_times": {"relaxation_and_ground_state": ["The learned potential PET-MAD, first guess at the structure, which DFT may not use (10 atoms): 17 s on 4 vCPUs (AMD EPYC).", "Our DFT code, r²SCAN+rVV10 single point (10 atoms, 24 k-points, spin-polarised): 33 s on 4 vCPUs (Intel Xeon).", "Our DFT code, r²SCAN+rVV10 single point, 3 runs (10 atoms, 108 k-points, light settings): from 15 s (spin-polarised) to 16 s on 16 vCPUs (Intel Xeon), summing to 47 s.", "Our DFT code, r²SCAN+rVV10 relaxation, 2 runs (10 atoms): 32 s (240 k-points, 5 steps) and 39 s (108 k-points, 9 steps) on 16 vCPUs (Intel Xeon).", "Our DFT code, r²SCAN+rVV10 single point with band energies (10 atoms, 120 k-points, bands at 164 k-points): 23 s on 16 vCPUs (Intel Xeon).", "Our DFT code, r²SCAN+rVV10 single point with density of states (10 atoms, 60 k-points, 480-point k-mesh for the density of states): 20 s on 16 vCPUs (Intel Xeon).", "Our DFT code, r²SCAN+rVV10+SOC single point with density of states (10 atoms, 60 k-points, 480-point k-mesh for the density of states): 71 s on 16 vCPUs (Intel Xeon).", "Together these used 65 vCPU-minutes."]}}